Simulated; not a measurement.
{"material": "amorphous Zn₄₀Sn₃₉Mg₂₁ oxide", "family": "amorphous oxide semiconductors", "design": {"base": "Zn", "second": "Mg", "second_percent": 21, "third": "Sn", "third_percent": 39, "fourth": null, "fourth_percent": 0}, "nominal_atomic_percent": {"Mg": 8.79, "O": 58.16, "Sn": 16.32, "Zn": 16.74}, "method": "One cell of this glass, which learned potentials quenched from the melt and DFT then relaxed. One cell's values scatter about the glass's. Springs kept the hot anions from pairing. So fast a quench leaves more disorder than a real glass has, and the composition may really crystallise or unmix. VASP then calculated the cells in r²SCAN+rVV10 at one k-point, without spin. A cell counts as relaxed if no force is over 0.15 eV/Å. A learned potential proposes how the ions follow a strain or a field, and directions in which it slides are pinned. That can leave one cell's modulus a fifth too high. The moduli are Voigt's averages, an upper bound. Neighbours are counted within 1.32 times the cation's usual distance to its three nearest anions, and their means are over the cations. The mean bond length averages each kind of bond's median. The formation energy is from the elements' crystals and molecules, whose runs had their own cutoff and k-meshes, with no correction. The electrons' responses are plain r²SCAN's. The spectrum is of independent electrons on a finer mesh, with the empty bands raised by HSE06's shift. Tauc's line is fitted where α is 30,000 to 200,000 per cm, and no gap is given where it ends well below the cells' lowest transitions. The index is at 633 nm, from ε∞ in a finite field, with that spectrum's dispersion.", "check_against_measurements": {"summary": "Against measurements on dense films and bulk glasses of oxides and oxynitrides, this method's mean error, and its root-mean-square error in a change, were: density 1% low and 5% (45 cases); Young's modulus 18% low and 21% (29 cases); index 1% high and 3% (34 cases); dielectric constant κ 3% low and 37% (76 cases); Tauc gap 13% low and 23% (31 cases, and 1 with no value). Over amorphous materials of all sorts, they were 1% high and 2% for 50 bond lengths, and 1% high and 13% for 53 coordination numbers. No formation energy or thermal conductivity was compared.", "properties": {"density": {"bar": "met", "least_change_taken_as_resolved": "12%"}, "Young's modulus": {"bar": "missed, with an error in a change of 21% (23% among films), against a bar of 11% and 64% for predicting no change", "least_change_taken_as_resolved": "26%"}, "refractive index": {"bar": "missed, with an error in a change of 4.1% among films, against a bar of 3.5% and 19% for predicting no change", "least_change_taken_as_resolved": "7%"}, "dielectric constant κ": {"bar": "missed, with an error in a change of 37% (45% among films), against a bar of 15% and 90% for predicting no change", "least_change_taken_as_resolved": "57%"}, "mean bond length": {"bar": "missed, with an error in a change of 2.7% among films, against a bar of 2% and 22% for predicting no change", "least_change_taken_as_resolved": "4%"}, "mean coordination number": {"bar": "missed, with an error in a change of 13% (15% among films), against a bar of 10% and 69% for predicting no change", "least_change_taken_as_resolved": "17%"}}}, "atoms_in_the_cell": {"Mg": 9, "O": 60, "Sn": 17, "Zn": 17}, "density_g_per_cm3": 5.776, "youngs_modulus_gpa": 128.308, "mean_coordination": 5.279, "mean_bond_length_angstrom": 2.051, "formation_energy_ev_per_atom": -1.91, "bulk_modulus_gpa": 113.042, "shear_modulus_gpa": 48.942, "failures": [], "structure_from_the_learned_potential": {"cubic_cell_side_angstrom": 10.759, "positions_angstrom": {"Mg": [[0.25, 0.602, 10.156], [3.034, 4.552, 8.307], [5.007, 3.061, 5.322], [8.312, 4.776, 1.4], [2.149, 5.932, 1.41], [1.069, 7.434, 4.244], [8.202, 1.484, 9.182], [7.975, 3.38, 6.33], [2.874, 0.485, 5.593]], "O": [[8.964, 2.98, 8.123], [9.545, 6.16, 8.682], [0.885, 0.222, 5.171], [2.621, 7.421, 5.649], [9.745, 10.594, 2.961], [2.689, 9.739, 6.88], [9.349, 3.372, 2.511], [0.75, 8.027, 8.98], [5.481, 8.42, 2.674], [10.103, 7.632, 3.387], [7.315, 0.02, 10.453], [2.482, 1.658, 3.799], [1.46, 5.044, 4.579], [7.26, 0.778, 2.242], [5.606, 1.731, 3.858], [10.162, 9.611, 0.051], [8.373, 8.494, 8.073], [1.019, 1.252, 1.449], [4.268, 2.458, 0.827], [1.447, 4.127, 1.776], [7.159, 9.959, 4.624], [6.145, 3.397, 6.985], [4.994, 5.872, 0.885], [4.789, 5.357, 8.982], [8.639, 1.909, 5.149], [0.127, 6.96, 6.21], [8.115, 6.556, 0.339], [7.266, 5.928, 7.832], [2.046, 10.552, 10.072], [6.801, 3.397, 1.656], [9.906, 4.486, 10.656], [7.962, 7.483, 5.238], [4.134, 9.681, 4.558], [4.255, 1.526, 6.38], [1.065, 4.779, 8.045], [3.094, 8.083, 0.642], [6.88, 3.995, 4.574], [5.203, 6.688, 5.47], [9.139, 4.962, 6.018], [7.025, 0.668, 7.802], [6.495, 2.683, 9.673], [9.406, 1.564, 0.175], [2.42, 5.644, 10.141], [0.429, 2.692, 6.431], [3.534, 7.85, 8.353], [7.091, 5.927, 2.66], [4.24, 10.651, 2.055], [8.067, 8.763, 1.977], [1.623, 9.233, 2.951], [3.714, 4.585, 6.421], [9.345, 9.801, 5.925], [1.137, 2.432, 9.975], [5.898, 8.063, 10.257], [5.779, 9.088, 7.355], [2.843, 6.822, 3.1], [0.509, 6.939, 0.755], [10.166, 0.466, 8.233], [4.081, 4.178, 3.668], [4.554, 0.382, 9.335], [3.744, 2.859, 8.948]], "Sn": [[0.45, 6.012, 9.698], [3.5, 8.743, 2.544], [4.284, 8.48, 6.274], [3.47, 5.756, 4.824], [5.742, 10.484, 3.434], [6.546, 7.361, 1.372], [5.363, 1.846, 7.993], [8.912, 6.872, 6.864], [0.961, 0.328, 3.189], [3.028, 1.557, 10.291], [0.32, 4.756, 6.159], [10.735, 2.997, 1.014], [10.084, 0.917, 6.199], [8.711, 10.577, 1.134], [7.659, 2.524, 3.396], [4.122, 6.928, 10.023], [8.843, 8.985, 4.099]], "Zn": [[2.038, 3.513, 3.46], [6.993, 5.97, 4.576], [6.312, 1.681, 0.604], [9.63, 7.535, 1.489], [0.133, 2.906, 8.4], [5.155, 3.975, 10.302], [5.503, 4.633, 2.431], [5.551, 5.291, 7.166], [3.227, 9.799, 8.711], [6.157, 9.866, 9.172], [7.494, 7.227, 9.311], [1.544, 8.049, 7.223], [9.951, 9.278, 8.763], [4.011, 1.846, 2.63], [8.403, 4.581, 8.934], [7.409, 9.89, 6.634], [1.291, 8.743, 0.077]]}}, "structure_relaxed_by_dft": {"cubic_cell_side_angstrom": 10.739, "positions_angstrom": {"Mg": [[0.259, 0.597, 10.14], [3.03, 4.541, 8.302], [4.985, 3.052, 5.313], [8.304, 4.76, 1.395], [2.146, 5.909, 1.407], [1.064, 7.421, 4.238], [8.207, 1.476, 9.157], [7.957, 3.384, 6.309], [2.857, 0.488, 5.588]], "O": [[8.959, 2.972, 8.088], [9.519, 6.121, 8.659], [0.879, 0.208, 5.166], [2.612, 7.413, 5.63], [9.723, 10.587, 2.96], [2.679, 9.727, 6.872], [9.333, 3.348, 2.508], [0.742, 8.006, 8.975], [5.471, 8.409, 2.663], [10.087, 7.633, 3.384], [7.314, 0.019, 10.422], [2.477, 1.654, 3.805], [1.45, 5.044, 4.568], [7.241, 0.772, 2.237], [5.59, 1.731, 3.854], [10.148, 9.596, 0.053], [8.355, 8.481, 8.064], [1.021, 1.244, 1.445], [4.279, 2.461, 0.828], [1.445, 4.111, 1.779], [7.134, 9.949, 4.617], [6.131, 3.396, 6.964], [4.99, 5.852, 0.884], [4.784, 5.35, 8.962], [8.625, 1.913, 5.133], [0.123, 6.952, 6.203], [8.097, 6.53, 0.33], [7.244, 5.917, 7.808], [2.05, 10.531, 10.062], [6.787, 3.396, 1.653], [9.885, 4.473, 10.643], [7.943, 7.479, 5.227], [4.117, 9.666, 4.542], [4.255, 1.512, 6.37], [1.067, 4.768, 8.032], [3.092, 8.067, 0.633], [6.855, 3.984, 4.564], [5.192, 6.675, 5.449], [9.117, 4.958, 5.98], [7.02, 0.676, 7.784], [6.515, 2.709, 9.652], [9.394, 1.559, 0.174], [2.416, 5.626, 10.122], [0.436, 2.689, 6.399], [3.521, 7.834, 8.331], [7.086, 5.916, 2.657], [4.22, 10.638, 2.038], [8.047, 8.747, 1.974], [1.613, 9.215, 2.926], [3.692, 4.578, 6.408], [9.329, 9.788, 5.917], [1.145, 2.422, 9.959], [5.884, 8.051, 10.243], [5.772, 9.059, 7.343], [2.839, 6.808, 3.086], [0.508, 6.914, 0.761], [10.156, 0.47, 8.224], [4.058, 4.161, 3.663], [4.558, 0.382, 9.333], [3.744, 2.85, 8.93]], "Sn": [[0.438, 5.995, 9.681], [3.491, 8.727, 2.53], [4.272, 8.469, 6.26], [3.457, 5.749, 4.812], [5.722, 10.469, 3.419], [6.538, 7.346, 1.369], [5.361, 1.851, 7.984], [8.89, 6.858, 6.853], [0.958, 0.326, 3.186], [3.035, 1.556, 10.279], [0.317, 4.753, 6.153], [10.717, 2.985, 1.012], [10.062, 0.924, 6.19], [8.696, 10.558, 1.133], [7.64, 2.514, 3.388], [4.113, 6.914, 10.001], [8.819, 8.978, 4.093]], "Zn": [[2.018, 3.501, 3.473], [6.986, 5.956, 4.576], [6.312, 1.677, 0.591], [9.612, 7.522, 1.486], [0.148, 2.889, 8.379], [5.172, 3.994, 10.31], [5.492, 4.625, 2.446], [5.532, 5.287, 7.144], [3.228, 9.784, 8.704], [6.157, 9.836, 9.155], [7.474, 7.21, 9.291], [1.544, 8.032, 7.217], [9.936, 9.263, 8.744], [3.999, 1.865, 2.628], [8.349, 4.548, 8.932], [7.395, 9.879, 6.624], [1.287, 8.726, 0.087]]}}, "run_times": ["melt and quench on the learned potential PET-MAD-S 1.6 (with VASP's single points, to correct its pressure), 6 runs (100 to 103 atoms): 2,137 to 4,914 s each on 16 vCPUs (AMD EPYC, Intel Xeon).", "r²SCAN+rVV10 relaxation in VASP, 6 runs (100 to 103 atoms): 738 to 1,987 s each on 16 vCPUs (AMD EPYC, Intel Xeon).", "r²SCAN response to a field in VASP, 4 runs (100 to 103 atoms): 1,258 to 3,387 s each on 16 vCPUs (AMD EPYC, Intel Xeon).", "r²SCAN+rVV10 force constants in VASP, 4 runs (100 to 103 atoms): 1,303 to 2,324 s each on 16 vCPUs (AMD EPYC, Intel Xeon).", "r²SCAN+rVV10 elastic constants in VASP, 6 runs (100 to 103 atoms): 2,281 to 3,159 s each on 16 vCPUs (AMD EPYC, Intel Xeon).", "HSE06 levels in VASP, 4 runs (100 to 103 atoms): 212 to 771 s each on 16 vCPUs (AMD EPYC, Intel Xeon).", "r²SCAN optical spectrum in VASP, 4 runs (100 to 103 atoms): 1,111 to 1,513 s each on 16 vCPUs (AMD EPYC, Intel Xeon)."]}